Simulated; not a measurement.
{"material": "NbCr₂ on ZnO(0001)", "family": "contacts to zinc oxide and gallium oxide", "design": {"semiconductor": "ZnO", "face": "(0001)", "contact": "NbCr2"}, "name": "NbCr₂ on ZnO(0001)", "semiconductor": "ZnO", "semiconductor_face": "(0001)", "contact": "NbCr2", "contact_structure": "relaxed from COD 1524739", "contact_space_group": "Fd-3m", "spin": "none, so any magnetic order is left out", "terminating_element": null, "segregated_element": null, "method": "Periodic cells of alternating semiconductor and contact, each with two interfaces and its own orientation of the contact, which takes the strain. The learned potential PET-MAD chose each cell's endings and arrangement. Our DFT code then relaxed all but the semiconductor's middle in r²SCAN (PAW, 480 eV). A barrier joins r²SCAN's Fermi level to the bulk's HSE06 band edges through the electrostatic potential in that middle, with spin–orbit coupling in the valence edge. It is the named face's, and the interface energy is the mean of that face's and the opposite one's. The interface energy is against the bulk semiconductor and the strained contact, whose strain energy is the learned potential's, at the chemical potentials given, which are in the middle of any range that is left free, and against the pure element for any added atoms. That with no reservoir has each cell at the potentials that favour it least, of those that the two crystals allow. A relaxation has settled once its forces are under 0.12 eV/Å and the next step promises under 0.03 eV, or once they are under 0.35 eV/Å and two steps have gained under 0.03 eV.", "check_against_measurements": {"summary": "This method failed its comparison with measurements on such contacts. Against published electron barriers of 28 contacts on ZnO and β-Ga₂O₃, it was 0.57 eV off (root mean square), and 0.28 eV too low on average. The difference between two contacts was 0.75 eV off, which is worse than the 0.25 eV of predicting none, as it makes barriers vary with the metal far more than measured ones do. Compounds and interface energies are unchecked. That comparison came before the search was made to favour stoichiometric faces, and a rerun of most of its cases was still worse than predicting none. The calculated gaps of ZnO and β-Ga₂O₃ are only 2.50 and 4.19 eV, against a measured 3.35 (as quoted in Allen's thesis, University of Canterbury, 2008) and 4.88 (as quoted by Mock et al., Physical Review B 96, 245205, 2017), so hole barriers are probably too low. So these values are this method's, and aren't known to be a real contact's.", "properties": {}}, "notes": ["on this polar face the barrier is rough, as the potential's slope in the semiconductor's middle is followed in a straight line to the face", "every interface is clean and at 0 K; the search lets the outer 3 to 4 Å of each crystal mix, which for a reactive metal can take up most or all of the contact, as that may be only 11 Å thick", "the search is short and can miss the lowest arrangement, and the barriers have no image lowering or band bending", "the k-mesh is shifted to leave out the zone's centre, so states at a band's very edge aren't sampled; a negative barrier means that the Fermi level lies in the band, and its size is rough", "VASP supplied the band edges' small steps from the k-mesh to the true extrema, and the spin–orbit shift", "in choosing the cells, any more or less O than a stoichiometric face has was priced at whichever end of the semiconductor's range of chemical potentials favours it least", "the search could add or remove outer atoms, so the element that meets the contact needn't be the one that usually ends this face"], "caution": "Some of these results are doubtful; see the notes after them.", "electron_barrier_eV": -0.78, "hole_barrier_eV": 3.28, "hse06_band_gap_eV": 2.5, "interface_energy_J_per_m2": -0.77, "interface_energy_with_no_reservoir_J_per_m2": 0.71, "values_are": "means over the cells", "cells_without_a_result": 0, "barrier_standard_error_eV": 0.27, "barrier_standard_error_is": "from the 0.27 eV by which such a contact's cells usually scatter", "chemical_potentials_against_the_elements_eV": {"Zn": -1.64, "O": -1.64, "Nb": -0.04, "Cr": -0.02}, "cells": [{"contact_face": "(111)", "contact_strains_percent": [1.2, 1.2], "area_angstrom2": 63.6, "formula": "Cr38Nb26O63Zn56", "electron_barrier_eV": -0.78, "hole_barrier_eV": 3.28, "interface_energy_J_per_m2": -0.77, "rough_electron_barrier_at_the_opposite_face_eV": -0.12, "k_mesh": [4, 4, 1], "largest_force_eV_per_angstrom": 0.101, "relaxation_settled": true, "thickest_mixed_layer_angstrom": 1.0, "contact_atoms": 64, "contact_atoms_over_3.6_angstrom_from_the_semiconductors": 33, "structure_from_the_learned_potential": {"lattice_angstrom": [[-1.619, 8.415, 0.0], [-6.478, -5.61, 0.0], [0.119, -1.008, 36.434]], "species": ["Cr", "Cr", "Cr", "Cr", "Cr", "Cr", "Cr", "Cr", "Cr", "Nb", "Nb", "Nb", "Cr", "Cr", "Nb", "Nb", "Nb", "Nb", "O", "O", "O", "O", "O", "O", "O", "Zn", "Zn", "Zn", "Zn", "Zn", "Zn", "Zn", "O", "O", "O", "O", "O", "O", "O", "Zn", "Zn", "Zn", "Zn", "Zn", "Zn", "Zn", "O", "O", "O", "O", "O", "O", "O", "Zn", "Zn", "Zn", "Zn", "Zn", "Zn", "Zn", "O", "O", "O", "O", "O", "O", "O", "Zn", "Zn", "Zn", "Zn", "Zn", "Zn", "Zn", "O", "O", "O", "O", "O", "O", "O", "Zn", "Zn", "Zn", "Zn", "Zn", "Zn", "Zn", "O", "O", "O", "O", "O", "O", "O", "Zn", "Zn", "Zn", "Zn", "Zn", "Zn", "Zn", "O", "O", "O", "O", "O", "O", "O", "Zn", "Zn", "Zn", "Zn", "Zn", "Zn", "Zn", "Zn", "Zn", "O", "O", "O", "O", "O", "Zn", "Zn", "O", "Zn", "O", "Zn", "Zn", "Nb", "O", "O", "O", "O", "O", "O", "O", "Nb", "Nb", "Nb", "Cr", "Cr", "Cr", "Nb", "Nb", "Nb", "Cr", "Cr", "Cr", "Cr", "Cr", "Cr", "Cr", "Cr", "Cr", "Nb", "Nb", "Nb", "Cr", "Cr", "Cr", "Nb", "Nb", "Nb", "Cr", "Cr", "Cr", "Cr", "Cr", "Cr", "Cr", "Cr", "Cr", "Nb", "Nb", "Nb", "Cr", "Cr", "Cr", "Nb", "Nb", "Nb"], "cartesian_positions_angstrom": [[-4.622, 3.511, -15.093], [-2.128, 3.991, -15.055], [-0.578, 2.143, -15.016], [-3.781, 5.879, -14.976], [-3.804, -0.658, -14.981], [-1.386, -0.218, -14.982], [-7.06, 3.087, -14.953], [-5.417, 1.219, -14.96], [-6.229, -1.099, -14.951], [-4.624, -2.978, -13.529], [-2.978, 1.696, -13.504], [-1.35, 6.342, -13.382], [-3.436, 4.48, -13.131], [-0.277, 0.625, -12.99], [-5.146, -0.225, -12.745], [-5.588, 2.695, -12.542], [-0.85, 3.433, -12.531], [-2.435, -1.088, -12.489], [-5.014, 4.617, -12.104], [-5.994, -3.6, -11.946], [-2.072, 4.987, -11.888], [-6.454, 1.039, -11.771], [-3.48, 0.574, -11.761], [-2.5, -1.839, -10.648], [-4.947, 2.787, -10.467], [-3.104, 2.027, -10.265], [-5.252, -1.177, -10.166], [-0.486, 1.661, -10.121], [-4.681, 4.766, -10.11], [-1.441, 4.141, -10.007], [-6.794, 2.234, -9.965], [-1.175, -0.692, -9.915], [-3.223, 1.835, -8.254], [-4.88, -0.95, -8.255], [-1.651, 4.674, -8.187], [-6.469, -3.709, -8.178], [-4.839, 4.695, -8.183], [-6.5, 1.856, -8.079], [-1.583, -0.896, -8.016], [-4.825, 2.785, -7.576], [-3.277, -0.009, -7.554], [-4.848, -2.805, -7.524], [-6.484, -0.017, -7.511], [-3.241, 5.634, -7.48], [-1.65, 2.764, -7.479], [-6.447, -5.544, -7.389], [-4.851, -2.801, -5.567], [-6.478, -0.012, -5.557], [-3.256, 0.003, -5.578], [-4.85, 2.804, -5.592], [0.009, 0.015, -5.46], [-1.627, 2.807, -5.541], [-3.242, 5.609, -5.529], [-6.471, -3.711, -4.884], [-1.623, 4.679, -4.892], [-4.856, -0.938, -4.898], [-6.451, 1.862, -4.9], [-1.64, -0.928, -4.9], [-3.253, 1.862, -4.9], [-4.861, 4.658, -4.903], [-6.478, -3.74, -2.929], [-1.619, 4.675, -2.929], [-4.858, -0.935, -2.929], [-6.478, 1.87, -2.929], [-1.619, -0.935, -2.929], [-3.239, 1.87, -2.929], [-4.858, 4.675, -2.929], [-4.858, -2.805, -2.296], [-6.478, 0.0, -2.296], [-3.239, 0.0, -2.296], [-4.858, 2.805, -2.296], [0.0, 0.0, -2.296], [-1.619, 2.805, -2.296], [-3.239, 5.61, -2.296], [-4.858, -2.805, -0.316], [-6.478, 0.0, -0.316], [-3.239, 0.0, -0.316], [-4.858, 2.805, -0.316], [0.0, 0.0, -0.316], [-1.619, 2.805, -0.316], [-3.239, 5.61, -0.316], [-6.478, -3.74, 0.316], [-1.619, 4.675, 0.316], [-4.858, -0.935, 0.316], [-6.478, 1.87, 0.316], [-1.619, -0.935, 0.316], [-3.239, 1.87, 0.316], [-4.858, 4.675, 0.316], [-6.478, -3.74, 2.296], [-1.619, 4.675, 2.296], [-4.858, -0.935, 2.296], [-6.478, 1.87, 2.296], [-1.619, -0.935, 2.296], [-3.239, 1.87, 2.296], [-4.858, 4.675, 2.296], [-4.858, -2.805, 2.929], [-6.478, 0.0, 2.929], [-3.239, 0.0, 2.929], [-4.858, 2.805, 2.929], [0.0, 0.0, 2.929], [-1.619, 2.805, 2.929], [-3.239, 5.61, 2.929], [-4.839, -2.817, 4.933], [-6.521, 0.011, 4.927], [-3.264, 0.012, 5.011], [-4.852, 2.857, 4.941], [0.02, 0.004, 4.949], [-1.609, 2.758, 4.88], [-3.253, 5.59, 4.905], [-6.47, -3.722, 5.513], [-1.601, 4.603, 5.552], [-4.932, -0.962, 5.46], [-6.438, 1.878, 5.523], [-1.594, -0.966, 5.423], [-3.245, 1.94, 5.538], [-4.867, 4.702, 5.625], [-2.749, 4.755, 7.592], [-3.318, -0.043, 7.609], [-1.61, -0.905, 7.489], [-4.985, -0.946, 7.508], [-6.465, -3.629, 7.516], [-3.318, 1.842, 7.597], [-6.359, 2.029, 7.529], [-6.384, -5.498, 7.919], [-4.895, -2.729, 8.306], [-4.798, 4.824, 7.72], [-6.214, 0.261, 8.35], [-1.591, 5.792, 8.932], [-4.804, 2.92, 8.328], [-1.629, 2.698, 8.286], [-3.183, 6.841, 9.51], [-0.844, 0.232, 9.768], [-5.863, 0.196, 10.352], [-3.376, -1.113, 10.306], [-4.974, 2.95, 10.319], [-5.639, -2.684, 10.279], [-2.084, 2.53, 10.307], [-3.293, 5.108, 10.546], [-2.652, 0.714, 11.097], [-6.161, 4.331, 11.19], [-1.278, 5.477, 11.086], [-4.974, -1.166, 11.476], [-1.806, 8.131, 11.532], [-3.383, 3.41, 11.526], [-5.486, 1.568, 11.935], [-0.67, 2.692, 11.943], [-4.041, 6.25, 12.17], [-7.19, 3.473, 13.512], [-1.509, 0.217, 13.524], [-3.954, -0.221, 13.54], [-3.128, 2.068, 13.531], [-1.511, 6.723, 13.539], [-6.385, -0.728, 13.553], [-4.775, -2.581, 13.586], [-2.312, 4.393, 13.57], [-4.779, 3.939, 13.599], [-5.566, 1.607, 14.983], [-0.711, 2.542, 14.98], [-3.954, 6.292, 15.047], [-2.87, 0.678, 15.512], [-6.118, 4.413, 15.53], [-1.252, 5.349, 15.534], [-1.789, 8.154, 16.004], [-3.409, 3.476, 16.008], [-5.039, -1.188, 16.015], [-1.792, 1.601, 17.474], [-5.033, 5.356, 17.502], [-6.646, 0.683, 17.501], [-4.223, 1.141, 17.481], [-5.848, -3.53, 17.489], [-2.593, 5.818, 17.505], [-2.602, -0.731, 17.495], [-5.844, 3.017, 17.48], [-0.98, 3.948, 17.493], [-1.791, 8.149, 18.984], [-3.408, 3.484, 18.956], [-5.036, -1.187, 18.988], [-5.583, 1.615, 19.457], [-0.706, 2.549, 19.448], [-3.946, 6.28, 19.471], [-2.87, 0.665, 19.941], [-6.111, 4.418, 19.954], [-1.253, 5.351, 20.004]]}, "structure_relaxed_in_r2scan": {"lattice_angstrom": [[-1.619, 8.415, 0.0], [-6.478, -5.61, 0.0], [0.385, -1.117, 36.41]], "species": ["Cr", "Cr", "Cr", "Cr", "Cr", "Cr", "Cr", "Cr", "Cr", "Nb", "Nb", "Nb", "Cr", "Cr", "Nb", "Nb", "Nb", "Nb", "O", "O", "O", "O", "O", "O", "O", "Zn", "Zn", "Zn", "Zn", "Zn", "Zn", "Zn", "O", "O", "O", "O", "O", "O", "O", "Zn", "Zn", "Zn", "Zn", "Zn", "Zn", "Zn", "O", "O", "O", "O", "O", "O", "O", "Zn", "Zn", "Zn", "Zn", "Zn", "Zn", "Zn", "O", "O", "O", "O", "O", "O", "O", "Zn", "Zn", "Zn", "Zn", "Zn", "Zn", "Zn", "O", "O", "O", "O", "O", "O", "O", "Zn", "Zn", "Zn", "Zn", "Zn", "Zn", "Zn", "O", "O", "O", "O", "O", "O", "O", "Zn", "Zn", "Zn", "Zn", "Zn", "Zn", "Zn", "O", "O", "O", "O", "O", "O", "O", "Zn", "Zn", "Zn", "Zn", "Zn", "Zn", "Zn", "Zn", "Zn", "O", "O", "O", "O", "O", "Zn", "Zn", "O", "Zn", "O", "Zn", "Zn", "Nb", "O", "O", "O", "O", "O", "O", "O", "Nb", "Nb", "Nb", "Cr", "Cr", "Cr", "Nb", "Nb", "Nb", "Cr", "Cr", "Cr", "Cr", "Cr", "Cr", "Cr", "Cr", "Cr", "Nb", "Nb", "Nb", "Cr", "Cr", "Cr", "Nb", "Nb", "Nb", "Cr", "Cr", "Cr", "Cr", "Cr", "Cr", "Cr", "Cr", "Cr", "Nb", "Nb", "Nb", "Cr", "Cr", "Cr", "Nb", "Nb", "Nb"], "cartesian_positions_angstrom": [[-4.663, 3.574, -15.061], [-2.166, 4.069, -15.019], [-0.609, 2.225, -15.001], [-3.823, 5.939, -14.924], [-3.817, -0.595, -14.971], [-1.404, -0.116, -14.951], [-7.143, 3.166, -14.922], [-5.479, 1.3, -14.985], [-6.282, -1.04, -14.967], [-4.67, -2.909, -13.497], [-3.029, 1.747, -13.543], [-1.401, 6.397, -13.36], [-3.489, 4.562, -13.129], [-0.312, 0.655, -12.971], [-5.18, -0.146, -12.757], [-5.606, 2.777, -12.55], [-0.921, 3.499, -12.524], [-2.456, -1.005, -12.46], [-5.071, 4.668, -12.085], [-6.067, -3.533, -11.941], [-2.087, 5.041, -11.844], [-6.504, 1.139, -11.758], [-3.519, 0.64, -11.733], [-2.544, -1.792, -10.616], [-4.963, 2.83, -10.457], [-3.111, 2.081, -10.318], [-5.301, -1.214, -10.166], [-0.519, 1.676, -10.147], [-4.683, 4.798, -10.097], [-1.405, 4.157, -9.998], [-6.758, 2.173, -9.961], [-1.163, -0.69, -9.914], [-3.224, 1.843, -8.263], [-4.871, -0.954, -8.276], [-1.653, 4.668, -8.168], [-6.47, -3.724, -8.19], [-4.84, 4.701, -8.167], [-6.493, 1.846, -8.063], [-1.573, -0.902, -8.009], [-4.816, 2.787, -7.586], [-3.268, -0.002, -7.58], [-4.855, -2.804, -7.531], [-6.474, -0.033, -7.512], [-3.242, 5.636, -7.475], [-1.65, 2.753, -7.489], [-6.441, -5.55, -7.393], [-4.852, -2.802, -5.568], [-6.474, -0.018, -5.552], [-3.254, 0.002, -5.587], [-4.847, 2.804, -5.59], [0.013, 0.014, -5.458], [-1.625, 2.8, -5.543], [-3.238, 5.607, -5.518], [-6.469, -3.713, -4.885], [-1.62, 4.673, -4.895], [-4.847, -0.938, -4.901], [-6.448, 1.859, -4.906], [-1.639, -0.925, -4.906], [-3.251, 1.858, -4.905], [-4.861, 4.658, -4.906], [-6.478, -3.74, -2.929], [-1.619, 4.675, -2.929], [-4.858, -0.935, -2.929], [-6.478, 1.87, -2.929], [-1.619, -0.935, -2.929], [-3.239, 1.87, -2.929], [-4.858, 4.675, -2.929], [-4.858, -2.805, -2.296], [-6.478, 0.0, -2.296], [-3.239, 0.0, -2.296], [-4.858, 2.805, -2.296], [0.0, 0.0, -2.296], [-1.619, 2.805, -2.296], [-3.239, 5.61, -2.296], [-4.858, -2.805, -0.316], [-6.478, 0.0, -0.316], [-3.239, 0.0, -0.316], [-4.858, 2.805, -0.316], [0.0, 0.0, -0.316], [-1.619, 2.805, -0.316], [-3.239, 5.61, -0.316], [-6.478, -3.74, 0.316], [-1.619, 4.675, 0.316], [-4.858, -0.935, 0.316], [-6.478, 1.87, 0.316], [-1.619, -0.935, 0.316], [-3.239, 1.87, 0.316], [-4.858, 4.675, 0.316], [-6.478, -3.74, 2.296], [-1.619, 4.675, 2.296], [-4.858, -0.935, 2.296], [-6.478, 1.87, 2.296], [-1.619, -0.935, 2.296], [-3.239, 1.87, 2.296], [-4.858, 4.675, 2.296], [-4.858, -2.805, 2.929], [-6.478, 0.0, 2.929], [-3.239, 0.0, 2.929], [-4.858, 2.805, 2.929], [0.0, 0.0, 2.929], [-1.619, 2.805, 2.929], [-3.239, 5.61, 2.929], [-4.847, -2.816, 4.924], [-6.541, 0.014, 4.915], [-3.267, 0.013, 4.958], [-4.862, 2.854, 4.932], [-0.004, 0.001, 4.953], [-1.621, 2.759, 4.877], [-3.271, 5.608, 4.911], [-6.476, -3.718, 5.521], [-1.618, 4.602, 5.538], [-4.923, -0.943, 5.46], [-6.454, 1.881, 5.534], [-1.629, -0.952, 5.508], [-3.257, 1.915, 5.545], [-4.876, 4.698, 5.633], [-2.782, 4.88, 7.577], [-3.387, -0.028, 7.847], [-1.64, -0.928, 7.543], [-5.05, -0.941, 7.444], [-6.489, -3.628, 7.52], [-3.324, 1.856, 7.559], [-6.367, 2.058, 7.534], [-6.42, -5.504, 7.94], [-4.923, -2.7, 8.301], [-4.808, 4.83, 7.738], [-6.235, 0.276, 8.331], [-1.574, 5.735, 8.984], [-4.797, 2.926, 8.35], [-1.662, 2.707, 8.252], [-3.181, 6.81, 9.625], [-0.621, 0.076, 9.842], [-5.812, 0.218, 10.338], [-3.398, -0.691, 9.758], [-4.832, 2.924, 10.363], [-5.386, -2.657, 10.306], [-1.907, 2.463, 10.238], [-3.234, 5.078, 10.631], [-2.478, 0.67, 11.121], [-5.839, 4.428, 11.269], [-1.153, 5.404, 11.11], [-4.667, -1.055, 11.361], [-1.692, 8.126, 11.714], [-3.164, 3.306, 11.559], [-5.314, 1.517, 11.952], [-0.419, 2.683, 11.953], [-3.756, 6.21, 12.361], [-6.944, 3.464, 13.509], [-1.279, 0.212, 13.515], [-3.752, -0.29, 13.488], [-2.938, 2.098, 13.502], [-1.229, 6.664, 13.567], [-6.127, -0.763, 13.538], [-4.559, -2.547, 13.599], [-2.086, 4.35, 13.618], [-4.582, 3.882, 13.669], [-5.347, 1.562, 14.977], [-0.483, 2.522, 14.968], [-3.726, 6.26, 15.114], [-2.644, 0.664, 15.501], [-5.899, 4.367, 15.544], [-1.042, 5.311, 15.543], [-1.551, 8.134, 15.984], [-3.19, 3.444, 16.032], [-4.82, -1.219, 16.01], [-1.549, 1.589, 17.472], [-4.819, 5.326, 17.525], [-6.437, 0.647, 17.508], [-3.987, 1.102, 17.473], [-5.613, -3.567, 17.478], [-2.401, 5.812, 17.532], [-2.38, -0.741, 17.494], [-5.619, 2.956, 17.502], [-0.763, 3.935, 17.5], [-1.562, 8.131, 18.979], [-3.195, 3.461, 18.969], [-4.824, -1.224, 18.98], [-5.356, 1.58, 19.471], [-0.487, 2.534, 19.447], [-3.732, 6.252, 19.499], [-2.648, 0.632, 19.939], [-5.885, 4.376, 19.985], [-1.048, 5.325, 20.026]]}}], "notes_on_the_results": {"notes": ["in cell 1 one or more of the contact's atoms have at least four O neighbours, as in their oxide, which the mixed layer's thickness can miss; the barrier is that of this reacted interface", "in cell 1 the two interfaces together hold much more O than the semiconductor's formula gives, as the search could add and remove atoms; a real contact with less O to draw on could have another barrier", "at electron barriers under 0.37 eV the Fermi level is inside r²SCAN's own conduction band, whose electrons may hold the barrier up", "a negative interface energy may mean that the two crystals gain by reacting, or may come from where a free chemical potential was put in its range. The barrier is that of the arrangements found, and another search could give a different one", "the search could add or remove atoms at the chemical potentials given, as if from a reservoir, and the interface energy includes what that gained; had the two crystals been their only source, with pure elements left over, the same cells would give 0.71 J/m², or less if those elements reacted in turn"]}, "run_times": ["structure search with the learned potential PET-MAD (183 atoms): 838 s on 16 vCPUs (AMD EPYC).", "r²SCAN relaxation in our DFT code (183 atoms): 575 s on 16 vCPUs (AMD EPYC).", "r²SCAN single point in our DFT code (183 atoms): 1,179 s on 16 vCPUs (AMD EPYC)."]}